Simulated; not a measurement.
{"material": "amorphous SiO₂/largely crystalline HfO₂ with an oxide layer of La, at 10.9×10¹⁴ cations/cm²", "family": "thinner and thicker dipole layers between amorphous silica and largely crystalline hafnia", "design": {"dopant": "La", "codopant": null, "share": 50, "cations": 12}, "added_cations_1e14_per_cm2": {"La": 10.88}, "method": "Learned potentials made this structure. NEP89 quenched the two films, and PET-MAD relaxed them, and then, with every mass set to 25 u, melted the middle of the stack at 5000 K, held it at 3200 K for 4.5 ps, cooled it to 1400 K in 9 ps and then to 100 K, and relaxed it. r²SCAN at 500 eV (PAW, Γ point, dipole correction) then relaxed it for up to 12 steps, towards 0.12 eV/Å. Atoms tagged 0 stayed where the potentials put them, and those tagged 2 moved as one body. The undoped stacks' and crystalline oxides' values were calculated beforehand in the DFT code, with the same PAW files. A threshold shift is the vacuum step of a blank, which is the same stack with a layer of HfO₂, less this stack's. The blank's layer has as many cations as this one. What HSE06 adds to the blank is taken from a blank with eight. No cell was tested for whether bonds still join the silica to the hafnia.", "check_against_measurements": "At this dose the method failed its check. With La, Al and Y, mean shifts from the blank were 0.37 V off, where predicting no shift gives 0.29, though the three came out in the measured order. From the stack with no layer, which wasn't the check's zero, they were 0.20 V off. The measured values were interpolated or scaled from other doses, and the other elements and quantities are unchecked at this one. Measured with La alone, in other stacks: −55 mV for each 10¹⁴/cm² (Suarez-Segovia et al., IEEE Electron Device Letters), and −0.35 V from a cap of unknown dose (Sato et al., VLSI Symposium 2008).", "limits": "There is no silicon channel, gate metal or fixed charge, and the layer was put at the interface by hand. The potentials have no explicit long-range electrostatics. PET-MAD's energies favour large dipoles more than r²SCAN's do, so it probably exaggerates differences between layers. The slab's free faces can set its gap. The melt's height is fixed by an assumed volume for each oxide, which the added thickness mostly repeats.", "note": "This is one small glass. Its step scatters from glass to glass by 0.6 to 1.2 V, depending on the layer, so only the mean of many is a prediction. A state's shares are as the DFT code divides it among the atoms, and another division would give other shares.", "zero_of_the_shifts": "The blank only adds HfO₂ to HfO₂, which should shift nothing, yet its vacuum step lies 0.41 ± 0.05 V from that of the stack with no layer, for an unknown cause. So the zero of these shifts is unsure by about that much, and those from the blank were mostly more negative than the measured ones.", "threshold_shift_of_all_cells_V": {"mean": -0.911, "standard_error": 0.063, "cells": 128, "mean_from_the_stack_with_no_layer": -0.501}, "r2SCAN": {"vacuum_step_hafnia_less_silica_eV": -1.179, "slab_gap_eV": 4.095, "highest_filled_state_shares": {"Si": 0.01, "O": 0.91, "Hf": 0.03, "La": 0.05}, "lowest_empty_state_shares": {"Si": 0.01, "O": 0.15, "Hf": 0.0, "La": 0.83}, "threshold_shift_V": -0.326, "largest_force_left_eV_per_angstrom": 0.698, "dopants": {"La": {"effective_coordination_number": 5.4, "oxygen_bond_angstrom": 2.43, "share_of_its_oxygens_on_Si": 0.56, "share_of_its_oxygens_on_Hf": 0.39}}, "Si_O_Si_bridges": 37, "oxygens_on_one_Si": 22, "O_O_bonds": 0}, "structure_from_the_learned_potentials": {"cell_angstrom": [10.5, 10.5, 31.0], "elements": "Si O Si O O O O O O Si O O Si O O O Si O O O Si O O O Si O O O O O Si O Si Si Si Si Si Si O O O O O Si Si O O O Si O O Si O Si Si O O Si O Si O O O O Si O O O O O Si O O Hf O O O O O O O O Hf Hf O Hf O O Hf O O O O O O O O O Hf Hf Hf Hf Hf Hf Hf O Hf O O O O O Hf Hf Hf Hf O O O Hf O O O Hf O O O Hf O O O O O Hf Hf O O O O Hf O Hf O O O La O O La O La O O La O O La O La La O La O La La O O La O O O O La O", "tags": "001010011000010001111111000001010000111000110110110101100110010001101110211221221112112121212112221212111221111211212211222211222212122112121221111111111111111111111111111111", "positions_angstrom": [[4.132, 8.754, 5.993], [2.688, 8.373, 5.291], [1.52, 0.231, 12.116], [7.721, 10.191, 6.354], [0.01, 0.536, 16.339], [3.812, 10.216, 6.601], [1.936, 1.716, 6.112], [4.116, 2.78, 10.314], [9.579, 7.872, 11.949], [5.612, 3.394, 6.705], [0.353, 2.418, 8.201], [10.269, 0.332, 6.707], [8.254, 7.881, 8.528], [1.934, 1.365, 10.935], [8.756, 3.938, 7.964], [3.432, 5.638, 8.411], [9.342, 2.672, 8.795], [4.051, 10.497, 10.455], [4.658, 8.4, 12.293], [6.422, 1.469, 10.062], [3.243, 8.108, 11.593], [6.677, 3.958, 10.752], [10.382, 0.015, 12.003], [1.467, 6.038, 9.942], [0.407, 1.832, 6.663], [3.043, 1.366, 8.381], [9.001, 9.326, 8.511], [4.945, 4.82, 6.282], [0.233, 7.231, 5.613], [1.884, 0.737, 13.575], [9.237, 6.753, 6.051], [3.381, 7.854, 9.991], [8.638, 3.799, 6.337], [2.546, 6.866, 9.036], [3.883, 5.871, 6.856], [1.753, 7.31, 6.139], [2.101, 4.13, 14.521], [8.216, 3.809, 11.382], [2.042, 9.165, 11.946], [9.83, 2.774, 5.836], [2.514, 5.866, 5.961], [5.71, 3.415, 8.309], [4.426, 1.89, 15.378], [5.443, 0.815, 16.219], [7.04, 8.724, 6.135], [8.315, 3.049, 12.771], [2.788, 6.662, 12.308], [8.46, 1.379, 8.317], [5.76, 2.886, 9.85], [9.315, 3.052, 10.358], [4.424, 7.41, 6.881], [9.859, 10.273, 17.673], [5.634, 8.903, 5.331], [8.329, 6.874, 11.517], [4.74, 2.723, 13.96], [9.16, 6.843, 7.674], [8.917, 5.226, 5.623], [3.327, 1.313, 9.983], [7.889, 7.406, 10.027], [3.354, 1.25, 6.812], [6.888, 8.104, 7.657], [5.252, 1.652, 12.915], [7.098, 3.296, 6.04], [4.581, 2.198, 6.301], [8.854, 0.055, 7.467], [8.013, 9.916, 12.957], [7.176, 6.98, 12.627], [1.863, 7.658, 7.758], [8.86, 5.334, 11.424], [6.871, 0.567, 15.498], [9.502, 9.339, 12.722], [8.114, 7.74, 5.388], [9.236, 1.635, 25.654], [1.94, 1.63, 20.14], [8.122, 5.163, 21.983], [6.427, 1.633, 25.705], [9.236, 5.138, 25.652], [0.166, 5.172, 21.699], [1.497, 3.384, 23.893], [3.992, 8.634, 25.656], [2.843, 8.62, 21.993], [0.38, 7.025, 20.028], [4.203, 6.855, 21.513], [0.031, 10.382, 25.281], [3.086, 3.586, 19.937], [9.415, 3.509, 21.536], [3.987, 1.64, 25.65], [5.584, 1.723, 17.607], [7.864, 1.635, 24.182], [8.091, 8.561, 22.134], [4.028, 6.883, 23.696], [7.508, 5.515, 18.14], [9.242, 8.636, 25.655], [0.573, 0.281, 20.719], [8.279, 3.618, 19.927], [3.984, 5.138, 25.656], [6.426, 5.133, 25.706], [4.021, 3.391, 23.696], [4.182, 3.144, 18.173], [5.281, 6.884, 25.281], [1.56, 5.25, 20.205], [2.615, 5.136, 24.18], [4.388, 3.434, 21.57], [9.538, 6.894, 21.636], [6.781, 8.537, 20.507], [6.747, 3.385, 23.892], [0.034, 6.884, 25.277], [5.59, 3.575, 19.609], [2.866, 1.721, 21.951], [4.496, 4.733, 17.158], [5.448, 5.141, 21.672], [9.273, 3.383, 23.698], [6.919, 5.217, 20.086], [1.522, 8.797, 20.372], [7.864, 5.135, 24.181], [4.36, 10.37, 21.514], [9.276, 10.383, 23.697], [1.177, 5.135, 25.703], [5.725, 3.986, 14.226], [9.383, 10.254, 21.622], [1.176, 1.634, 25.709], [6.433, 8.636, 25.707], [6.75, 10.384, 23.889], [5.276, 3.385, 25.279], [5.672, 10.101, 19.936], [8.72, 9.174, 17.186], [6.752, 6.886, 23.895], [5.284, 10.383, 25.28], [1.5, 10.385, 23.893], [4.026, 10.381, 23.698], [8.264, 9.899, 20.039], [9.276, 6.886, 23.695], [8.524, 1.635, 21.913], [2.619, 8.636, 24.181], [2.613, 1.635, 24.182], [5.372, 8.574, 21.948], [2.886, 5.171, 21.99], [1.503, 6.886, 23.887], [0.836, 5.112, 18.303], [0.027, 3.383, 25.282], [1.53, 3.08, 15.571], [7.868, 8.635, 24.183], [1.183, 8.633, 25.704], [2.851, 6.935, 19.935], [8.76, 3.2, 16.031], [7.616, 8.519, 15.184], [2.671, 5.561, 15.111], [2.229, 8.237, 15.614], [7.119, 1.478, 19.571], [8.231, 6.981, 20.084], [8.821, 1.635, 14.491], [0.486, 9.306, 18.44], [4.557, 9.987, 16.398], [5.079, 6.142, 13.255], [2.98, 10.307, 20.008], [3.308, 3.507, 13.516], [1.055, 7.136, 14.067], [2.428, 1.928, 18.12], [5.979, 10.425, 11.647], [0.056, 3.022, 17.521], [10.021, 8.992, 14.213], [9.542, 6.96, 18.009], [1.009, 4.638, 13.376], [7.092, 4.856, 16.074], [2.278, 0.225, 15.782], [0.137, 8.619, 21.871], [5.4, 1.675, 21.538], [1.754, 4.348, 11.249], [9.337, 1.118, 18.446], [5.628, 6.942, 19.897], [5.625, 6.914, 15.334], [8.734, 6.626, 15.769], [3.776, 6.945, 16.788], [0.502, 3.078, 20.285]]}, "structure_after_r2SCAN": {"cell_angstrom": [10.5, 10.5, 31.0], "elements": "Si O Si O O O O O O Si O O Si O O O Si O O O Si O O O Si O O O O O Si O Si Si Si Si Si Si O O O O O Si Si O O O Si O O Si O Si Si O O Si O Si O O O O Si O O O O O Si O O Hf O O O O O O O O Hf Hf O Hf O O Hf O O O O O O O O O Hf Hf Hf Hf Hf Hf Hf O Hf O O O O O Hf Hf Hf Hf O O O Hf O O O Hf O O O Hf O O O O O Hf Hf O O O O Hf O Hf O O O La O O La O La O O La O O La O La La O La O La La O O La O O O O La O", "tags": "001010011000010001111111000001010000111000110110110101100110010001101110211221221112112121212112221212111221111211212211222211222212122112121221111111111111111111111111111111", "positions_angstrom": [[4.132, 8.754, 5.993], [2.688, 8.373, 5.291], [1.58, 0.324, 12.001], [7.721, 10.191, 6.354], [0.508, 0.537, 16.048], [3.812, 10.216, 6.601], [1.936, 1.716, 6.112], [4.202, 2.786, 10.293], [9.786, 7.798, 11.744], [5.612, 3.394, 6.705], [0.353, 2.418, 8.201], [10.269, 0.332, 6.707], [8.254, 7.881, 8.528], [2.03, 1.434, 10.85], [8.756, 3.938, 7.964], [3.432, 5.638, 8.411], [9.342, 2.672, 8.795], [4.114, 10.491, 10.385], [4.852, 8.436, 12.136], [6.49, 1.453, 9.943], [3.376, 8.205, 11.525], [6.756, 3.913, 10.755], [10.517, -0.029, 11.629], [1.485, 6.037, 9.932], [0.407, 1.832, 6.663], [3.043, 1.366, 8.381], [9.001, 9.326, 8.511], [4.945, 4.82, 6.282], [0.233, 7.231, 5.613], [1.634, 1.074, 13.422], [9.237, 6.753, 6.051], [3.348, 7.936, 9.922], [8.638, 3.799, 6.337], [2.546, 6.866, 9.036], [3.883, 5.871, 6.856], [1.753, 7.31, 6.139], [2.458, 4.256, 14.384], [8.304, 3.812, 11.368], [2.279, 9.318, 12.085], [9.83, 2.774, 5.836], [2.514, 5.866, 5.961], [5.71, 3.415, 8.309], [4.912, 2.121, 15.221], [5.988, 0.884, 15.793], [7.04, 8.724, 6.135], [8.52, 3.198, 12.822], [2.929, 6.771, 12.23], [8.46, 1.379, 8.317], [5.835, 2.874, 9.833], [9.322, 2.964, 10.363], [4.424, 7.41, 6.881], [10.339, 10.262, 17.351], [5.634, 8.903, 5.331], [8.464, 6.849, 11.457], [5.087, 2.9, 13.743], [9.16, 6.843, 7.674], [8.917, 5.226, 5.623], [3.424, 1.324, 9.95], [7.875, 7.423, 10.029], [3.354, 1.25, 6.812], [6.888, 8.104, 7.657], [5.437, 1.748, 12.732], [7.098, 3.296, 6.04], [4.581, 2.198, 6.301], [8.854, 0.055, 7.467], [8.169, 9.797, 12.592], [7.43, 6.917, 12.686], [1.863, 7.658, 7.758], [8.956, 5.32, 11.263], [7.395, 0.64, 15.034], [9.68, 9.303, 12.395], [8.114, 7.74, 5.388], [9.86, 1.601, 25.158], [2.553, 1.589, 19.69], [8.726, 5.126, 21.486], [7.051, 1.599, 25.208], [9.861, 5.103, 25.156], [0.76, 5.139, 21.227], [2.121, 3.35, 23.396], [4.616, 8.6, 25.159], [3.445, 8.56, 21.495], [1.018, 7.008, 19.611], [4.822, 6.807, 20.987], [0.655, 10.348, 24.785], [3.683, 3.513, 19.458], [10.003, 3.492, 21.052], [4.611, 1.606, 25.154], [6.201, 1.638, 17.242], [8.488, 1.601, 23.685], [8.68, 8.511, 21.64], [4.652, 6.849, 23.199], [8.175, 5.45, 17.532], [9.867, 8.602, 25.159], [1.182, 0.269, 20.309], [8.925, 3.61, 19.397], [4.608, 5.104, 25.16], [7.05, 5.099, 25.209], [4.646, 3.357, 23.199], [4.734, 3.068, 17.671], [5.905, 6.85, 24.785], [2.156, 5.208, 19.739], [3.24, 5.101, 23.683], [5.016, 3.41, 21.064], [10.122, 6.856, 21.147], [7.372, 8.486, 20.005], [7.371, 3.35, 23.396], [0.658, 6.85, 24.78], [6.186, 3.542, 19.116], [3.494, 1.676, 21.477], [4.788, 4.798, 16.9], [6.067, 5.127, 21.139], [9.897, 3.349, 23.202], [7.522, 5.165, 19.463], [2.077, 8.799, 19.938], [8.488, 5.101, 23.685], [4.962, 10.318, 21.019], [9.9, 10.349, 23.201], [1.801, 5.101, 25.206], [6.082, 4.154, 13.939], [9.96, 10.234, 21.136], [1.801, 1.599, 25.212], [7.057, 8.602, 25.21], [7.374, 10.349, 23.393], [5.9, 3.351, 24.783], [6.24, 10.036, 19.449], [9.181, 9.211, 16.828], [7.376, 6.852, 23.398], [5.908, 10.349, 24.783], [2.124, 10.351, 23.397], [4.651, 10.347, 23.202], [8.837, 9.845, 19.578], [9.901, 6.852, 23.199], [9.104, 1.615, 21.43], [3.243, 8.602, 23.685], [3.237, 1.601, 23.686], [5.976, 8.51, 21.451], [3.503, 5.146, 21.485], [2.127, 6.852, 23.391], [1.366, 5.137, 17.873], [0.651, 3.349, 24.785], [2.019, 3.139, 15.416], [8.492, 8.601, 23.686], [1.808, 8.599, 25.208], [3.501, 6.864, 19.356], [9.343, 3.144, 15.654], [7.861, 8.619, 14.91], [3.032, 5.691, 14.926], [2.503, 8.344, 15.552], [7.669, 1.456, 19.154], [8.828, 6.927, 19.574], [9.576, 1.525, 14.133], [0.961, 9.279, 18.088], [5.1, 10.048, 15.815], [5.152, 6.286, 13.28], [3.566, 10.256, 19.525], [3.654, 3.687, 13.333], [1.185, 7.217, 14.068], [2.991, 1.82, 17.678], [6.088, 10.433, 11.526], [0.505, 3.021, 17.256], [10.218, 9.171, 13.909], [10.167, 6.992, 17.551], [1.268, 4.665, 13.315], [7.948, 4.918, 15.318], [2.755, 0.257, 15.481], [0.705, 8.605, 21.422], [6.002, 1.633, 21.051], [1.993, 4.351, 11.194], [9.86, 1.105, 18.144], [6.222, 6.909, 19.333], [6.051, 7.064, 15.238], [9.554, 6.71, 15.246], [4.167, 6.984, 16.756], [1.12, 3.054, 19.843]]}, "run_times": ["melt and quench of 2 cells with the learned potential PET-MAD, 64 runs (174 atoms): 2,395 to 6,739 s each on 4 vCPUs (AMD EPYC, Intel Xeon).", "r²SCAN relaxation, 128 runs (174 atoms): 139 to 1,175 s each on 16 vCPUs (AMD EPYC, Intel Xeon).", "HSE06 single point, 4 runs (174 atoms): 492 to 1,382 s each on 16 vCPUs (AMD EPYC, Intel Xeon)."]}